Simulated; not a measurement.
{"formula": "ZnSn2O5", "space_group": "Cmcm", "property": "point defect", "of": {"defect": "Li on Zn's site"}, "method": {"name": "HSE06 supercell at one k-point, with the atoms held where r²SCAN left them after a search in PBEsol, and corrected for its size", "program": "VASP 6.6.1, with our DFT code for the band gap and the permittivities, and pydefect 0.10.1 for the correction", "known_error": "Only two deep acceptors' levels were checked, which were 0.06 and 0.13 eV deeper than measured; it binds localised holes less deeply than our study in r²SCAN, by up to 2 eV in the widest gaps."}, "notes": ["Charges from +1 to −1 were calculated, in a supercell of 80 atoms whose images lie 10.3 Å apart. There, at one mean-value k-point, away from Γ, VASP relaxed nine defect structures with PBEsol, and then, with r²SCAN, the best at each charge that the defect held. A relaxation stops, often at its first step in the second functional, once it is predicted to gain under 4 meV more in the first or 8 meV in the second, and that gain is counted. One that runs out of steps may have up to 50 meV left. The size correction (after Kumagai and Oba) uses a static permittivity of 9.2 to 15.7 by axis.", "VASP then ran HSE06 on three of the defect's structures and on the perfect cell, with the atoms held. Those are the states that were stable in r²SCAN or might become so, and the hybrid hasn't tested any other charge. The valence-band top is the perfect cell's highest level, moved by r²SCAN's step from its k-point to the true top, and the gap of 2.7 eV is HSE06's by our DFT code. These values leave out spin–orbit coupling, which hardly changes the ground state's gap.", "This Li has no valence electron left to give once the defect's charge is −1, so at +1 the further holes are on the host's atoms. Only the nearest neighbours are listed, so longer bonds may be left out.", "The remaining notes are on the crystal's structure and ground state.", "The gap of an oxide of Zn, Cd, In or tetravalent Sn in r²SCAN is often half the real one."], "caution": "Some of these results are doubtful; see the notes after them.", "structure": {"cell": {"a": 3.937, "b": 10.326, "c": 10.28}, "sites": [["Zn", "4c", 0, 0.1823, 0.25], ["Sn", "8f", 0, 0.1368, 0.567], ["O", "4c", 0, 0.7752, 0.25], ["O", "8f", 0, 0.0513, 0.1135], ["O", "8f", 0, 0.3076, 0.06]], "relaxed_in": "r²SCAN", "starting_structure": "a calculated one from the Alexandria database"}, "values": {"host_band_gap_eV": 2.74, "stable_charges": [1, -1], "transition_levels": [{"charges": "+1/-1", "above_valence_band_eV": 0.92, "below_conduction_band_eV": 1.82}]}, "ground_state": {"method": "r²SCAN", "program": "our DFT code", "energy_above_hull_meV_per_atom": 85, "magnetic_order": "none"}, "notes_on_the_results": {"notes": ["As the Fermi level rises through the gap, the defect's charge goes from +1 to −1. (+1/−1) lies 0.92 eV above the valence-band top and 1.82 eV below the conduction-band bottom. It takes more than one electron at once (negative U), and there the charge 0 lies 0.43 eV higher.", "Counting from the valence-band top, the study from r²SCAN's energies, in the same gap, has (+1/0) at 0.80 eV; (0/−1) at 0.88 eV. That study's energy at a charge of 0 isn't plain r²SCAN's, whose self-interaction tends to spread a carrier. The trapped hole's energy is taken from its orbital, as calculated in the same structure without that carrier.", "At a charge of −1, it has 6 O at 1.86 to 2.45 Å, where Zn had 6 O at 1.95 to 2.34 Å. At a charge of +1, it has 6 O at 1.99 to 2.32 Å, where Zn had 6 O at 1.95 to 2.34 Å, and 2 O atoms have moved 0.7 Å off their sites, and two O have formed a bond of 1.51 Å.", "At a charge of +1, HSE06 leaves a force of 1.4 eV/Å, net of any in the perfect cell, on an atom, so that state might gain up to some tenths of an eV by relaxing. With self-interaction taken out, the study in r²SCAN traps a hole 0.88 eV from the valence-band top, at a charge of 0. Methods can differ by half an eV or more on such a carrier, even on one structure.", "HSE06 often makes so wide a gap too narrow, by a few tenths of an eV or, in the widest, by over 2 eV, so levels may lie further from one edge or both than is given, and one just inside the true gap may be missed."]}, "run_times": {"this_property": ["Our DFT code, r²SCAN single point (16 atoms, 48 k-points): 11 s on 4 vCPUs (Intel Xeon Platinum 8259CL).", "Our DFT code, HSE06 single point with band energies (16 atoms, 81 k-points, bands at 3 k-points): 83 s on 16 vCPUs (Intel Xeon).", "Our DFT code, r²SCAN single point with band energies (16 atoms, 96 k-points, bands at 4 k-points): 12 s on 4 vCPUs (Intel Xeon 6975P-C).", "Our DFT code, r²SCAN DFPT Γ-point phonons, permittivity and Born charges with their ground state (16 atoms, 80 k-points, further k-points of its own for the field's response): 6.0 min on 4 vCPUs (Intel Xeon Platinum 8488C).", "pydefect, finite-size charge corrections, 18 runs: 2 to 5 s each on 4 vCPUs (AMD EPYC), summing to 57 s.", "Its runs, timed or not, include those on the perfect crystal, and the semilocal search for the defect's structures."]}}